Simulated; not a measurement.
{"formula": "PaRu3", "space_group": "Pm-3m", "property": "Mössbauer parameters", "of": {"nucleus": "99Ru"}, "method": {"name": "r²SCAN", "program": "dft", "known_error": "In our tests its isomer shifts missed 11 measured ones by 0.06 mm/s on average, of a range of 1.9."}, "notes": ["The parameters are for atoms at rest. Velocities are for the γ ray of 89.4 keV. The coupling is eQVzz, for the excited level's tabulated quadrupole moment Q of +231 mb (Stone, IAEA, INDC(NDS)-0833, 2021).", "The isomer shift is against Ru metal, from the density at the nucleus by a straight line that is fitted to the measured shifts of 11 sites. Four of those are complex ions, which we calculated in salts of our own choice. We haven't compared this nucleus's calculated couplings with measured ones.", "Spin–orbit coupling is left out, which can move the gradients at and beside Pa. In our tests it moved some heavy elements' by next to nothing, and Bi's in Bi₂Se₃ by over half.", "The remaining notes are on the crystal's structure and ground state.", "Few compounds of Pa have been made, so a missing competing phase is likelier than usual.", "DFT can miss strong correlation in the 5f bands of protactinium, so the real states at the Fermi level may be quite different."], "caution": "The crystal's structure or ground state is in some doubt; see the notes after the results.", "values": {"sites": {"Ru": {"isomer_shift_mm_per_s": -0.05, "quadrupole_coupling_mm_per_s": -0.74, "Vzz_1e21_V_per_m2": -9.56, "asymmetry": 0, "Vzz_axis": "along ⟨100⟩"}}}, "structure": {"cell": {"a": 4.015}, "sites": [["Pa", "1a", 0, 0, 0], ["Ru", "3c", 0, 0.5, 0.5]], "relaxed_in": "r²SCAN", "starting_structure": "a calculated one from the Alexandria database"}, "ground_state": {"method": "r²SCAN", "program": "dft", "energy_above_hull_meV_per_atom": 0, "magnetic_order": "none"}, "notes_on_the_results": {"notes": ["By Löwdin's projections, Ru's d orbitals hold 7.23 electrons, and dxy + dx²−y² − (dxz + dyz)/2 − dz² is +0.06, with z along the axis of Vzz. These counts move charge from anions to cations, so they compare only between sites with like neighbours, and to about 0.03 electron. A positive imbalance makes Vzz more positive, but uneven p orbitals, which aren't counted, often outweigh it.", "The remaining notes are on the crystal's structure and ground state.", "Learned potentials relaxed some other structures of this formula and put them higher, and DFT didn't calculate them, so one may still be lower."]}, "run_times": {"this_property": ["r²SCAN single point with electric field gradients, 2 runs (4 atoms): 35 s (6,912 k-points) and 64 s (16,384 k-points) on 4 vCPUs (Intel Xeon).", "r²SCAN single point (4 atoms, 3,456 k-points): 22 s on 4 vCPUs (Intel Xeon).", "Together these used 8.1 vCPU-minutes."]}}